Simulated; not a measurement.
{"subject": "Diffusion of one Ru adatom on Ag(110)", "series": ["Adatoms on Ag(110), in which the adatom changes", "Ru adatoms on metals' fcc (110) faces, in which the substrate's metal changes"], "substrate": "The cell has Ag₈₄ and one adatom, in 11.53 × 12.23 Å at 90°, and is 24.1 Å high. It was cut from the fcc crystal (a = 4.077 Å in r²SCAN+rVV10), with close-packed rows along x, and its lowest 36 atoms are held. The clean slab was relaxed in each semilocal method, also from one random shake, which found nothing lower by over 0.02 eV. No other reconstruction was tried, whatever the real face does.", "method": {"r²SCAN+rVV10": "Plane-wave PAW in the DFT code, with a cutoff of 450 eV (the middle of a smooth one), 3 × 3 k-points centred on Γ, Gaussian smearing of 0.15 eV extrapolated to zero, and a dipole correction. Spin is collinear, with a free moment. Each site and saddle is converged to 0.03 eV/Å on DFT's own forces, and each saddle's DFT curvature along its path is negative or nearly zero, unless a doubt says otherwise. Forces had an SCF tolerance of 1e-6 eV an atom, which is looser than the default. Each energy had the default, and the program's search for lower electronic states.", "PBEsol": "Converged in the same way at its own lattice constant (-0.6%), with a cutoff of 420 eV. Its points began at r²SCAN+rVV10's, and it had no search of its own for other sites or paths.", "RPBE": "Converged in the same way at its own lattice constant (+3.3%), with a cutoff of 420 eV. Its points began at r²SCAN+rVV10's, and it had no search of its own for other sites or paths.", "search": "The learned potential PET-MAD-S v1.6.0 and then PET-OMat-S v1.0.0, corrected to this case's 23 r²SCAN+rVV10 points, proposed the structures. From 7 unlike places it found 1 site and traced 2 paths between sites, and 2 exchanges with one surface atom, of which DFT followed the lowest if it came within about 0.6 eV of the hops. Every energy here is DFT's, but which sites a saddle joins, and the stability of each point in other directions, rest on that corrected potential.", "left_out": "The energies have no zero-point or thermal part, and no spin–orbit coupling. The cell is neutral, and the surface has no defects but those named."}, "known_errors": ["Against 87 measured barriers on flat faces, mostly of metals, r²SCAN+rVV10's median error is 26% (0.08 eV), more often too high than too low, which misses our mark of 20%. Between cases that share an adatom or a substrate and differ by over 0.1 eV, it has the right order in 169 of 186 pairs, with a mean error of 47% of the mean difference. The measurements have errors too, and those of different laboratories sometimes differ severalfold. On the 67 that all three have, the median errors are 25% in r²SCAN+rVV10, 26% in PBEsol and 19% in RPBE.", "Against 26 measured adsorption energies of metal atoms, nearly all on metals, r²SCAN+rVV10's median error is 26% (0.53 eV; always guessing the measured median gives 15%), and it binds too strongly in 21. That misses our mark of 10%.", "A harder search from other starts, begun on another potential, was made for 24 random cases of this sort. It changed none of 31 barriers by over 0.03 eV, and 2 more had a value in only one of the searches. Rearranged structures are only met by chance, and it met one over 0.1 eV below the usual search's lowest in 1 of those cases. In one its lowest site was 1.6 eV (20%) higher.", "In 15 random cases on flat metals, two more layers with a finer k-mesh and more vacuum changed barriers by a mean of 0.01 eV (2% of their mean size) and at most 0.03 eV, and adsorption energies by a mean of 0.04 eV (1% or less of their mean size) and at most 0.14 eV. In 1 case the larger cell gave no barrier. In one more the two cells' lowest sites were unlike structures, 2.8 eV apart.", "In 11 random cases on flat metals, a wider cell changed barriers by a mean of 0.01 eV (3% of their mean size) and at most 0.07 eV, and adsorption energies by a mean of 0.04 eV (1% of their mean size) and at most 0.11 eV. In one more the two cells' lowest sites were unlike structures, 1.1 eV apart."], "meanings": "An adsorption energy is from the clean slab and the free atom, and is negative where the atom binds. A barrier for hopping is the highest saddle on the lowest route that was found from the adatom's lowest site to a copy of it, less that site's energy. A structure counts as rearranged, and not as a site, if an atom of the slab has left its place, or if the adatom lies over 2 Å below where it would touch the slab from above (by covalent radii). In an exchange the adatom takes a surface atom's place, and that atom becomes the adatom. Its barrier also counts from the lowest site.", "doubts": ["Some of these results are doubtful; see the notes after them."], "energies_eV": {"barrier for hopping, in the easiest direction": {"r²SCAN+rVV10": 0.444, "PBEsol": 0.471, "RPBE": 0.39}, "barrier for hopping, in any other direction": {"r²SCAN+rVV10": 1.634, "PBEsol": 1.934, "RPBE": 1.426}, "barrier for exchange with a surface atom": {"r²SCAN+rVV10": 0.334, "PBEsol": 0.331, "RPBE": 0.248}, "adsorption energy": {"r²SCAN+rVV10": -3.567, "PBEsol": -4.126, "RPBE": -2.76}, "adsorption energy in the rearranged structure": {"r²SCAN+rVV10": -3.81}}, "agreement_between_methods": ["The barrier for hopping spans 0.081 eV among these 3 methods, or 19% of their mean size.", "The adsorption energy spans 1.366 eV among these 3 methods, or 39% of their mean size.", "Of the easiest hop and exchange, exchange is lower in r²SCAN+rVV10, PBEsol and RPBE.", "They agree on the sign of each energy that more than one of them gives."], "rates_per_second": {"about": "At 25, 100, 250 and 400 °C, for crossing one copy of that saddle from the site that its barrier counts from, by transition-state theory with no tunnelling or recrossing. Every method takes r²SCAN+rVV10's prefactors, which treat the adatom alone, on a held slab, as a quantum harmonic oscillator. The prefactors haven't been checked against measurements, and an error of 0.1 eV in a barrier changes a rate 49-fold at 25 °C and 5.6-fold at 400 °C.", "hopping, in the easiest direction": {"prefactor": "2.4e12, 2.4e12, 2.4e12, 2.4e12 (from vibrations of 2.6, 3.8 and 4.2 THz at the site, and 3.8 and 4.5 THz across the saddle)", "r²SCAN+rVV10": "7.4e4, 2.4e6, 1.3e8, 1.1e9", "PBEsol": "2.6e4, 1.0e6, 6.9e7, 7.1e8", "RPBE": "6.1e5, 1.3e7, 4.2e8, 2.9e9", "fastest_over_slowest": "23, 12, 6, 4"}, "hopping, in any other direction": {"prefactor": "4.2e12, 4.2e12, 4.2e12, 4.2e12 (from vibrations of 2.6, 3.8 and 4.2 THz at the site, and 2.6 and 3.8 THz across the saddle)", "r²SCAN+rVV10": "1.0e-15, 3.6e-10, 7.6e-4, 2.4e0", "PBEsol": "8.6e-21, 3.2e-14, 9.7e-7, 1.4e-2", "RPBE": "3.3e-12, 2.3e-7, 7.6e-2, 8.8e1", "fastest_over_slowest": "3.9e8, 7.3e6, 7.8e4, 6.4e3"}, "exchange with a surface atom": {"prefactor": "2.4e12, 2.4e12, 2.4e12, 2.4e12 (assumed to be that for hopping in the easiest direction, so these rates may be tenfold off or more)", "r²SCAN+rVV10": "5.4e6, 7.3e7, 1.4e9, 7.5e9", "PBEsol": "6.1e6, 8.1e7, 1.5e9, 7.9e9", "RPBE": "1.5e8, 1.1e9, 9.7e9, 3.3e10", "fastest_over_slowest": "28, 15, 6.7, 4.4"}}, "routes_in_r²SCAN+rVV10": {"barrier for hopping, in the easiest direction": "The route runs along the close-packed rows. On the corrected potential the route has 1 move, of 2.9 Å, and advances by (-2.9, 0.0) Å.", "barrier for hopping, in any other direction": "The route runs across the close-packed rows. On the corrected potential the route has 1 move, of 4.1 Å, and advances by (0.0, 4.1) Å.", "barrier for exchange with a surface atom": "On the corrected potential the Ag atom that is pushed out ends 4.9 Å from where the adatom was, across the close-packed rows."}, "sites_and_saddles_in_r²SCAN+rVV10": {"lowest site": {"place": "a hollow of the trough", "nearest_neighbours_A": "1 Ag at 2.66, 4 Ag at 2.76", "height_over_the_clean_slab's_outermost_atom_A": 1.16, "most_displaced_atom_of_the_slab": "Ag, by 0.17 Å", "adatom's_Bader_charge_e": 0.12, "adatom's_Hirshfeld_moment_muB": 2.61, "cell's_moment_muB": 2.61, "change_in_the_work_function_eV": -0.07, "atoms_around_the_adatom_A": "Ru 0.00 0.00 0.00; Ag 0.00 0.00 -2.66; Ag 1.45 -2.06 -1.13; Ag 1.45 2.06 -1.13; Ag -1.45 -2.06 -1.13; Ag -1.45 2.06 -1.13; Ag 2.88 0.00 -2.46; Ag -2.88 0.00 -2.47"}, "saddle of the hop in the easiest direction": {"energy_over_the_lowest_site_eV": 0.444, "place": "a long bridge, in the trough", "nearest_neighbours_A": "2 Ag at 2.63, 2 Ag at 2.75", "height_over_the_clean_slab's_outermost_atom_A": 1.04, "most_displaced_atom_of_the_slab": "Ag, by 0.42 Å", "adatom's_Bader_charge_e": 0.11, "adatom's_Hirshfeld_moment_muB": 2.6, "cell's_moment_muB": 2.55, "change_in_the_work_function_eV": -0.04, "adatom's_rough_share_of_the_motion_along_the_path": 0.74, "atoms_around_the_adatom_A": "Ru 0.00 0.00 0.00; Ag 0.00 2.45 -0.96; Ag 0.00 -2.45 -0.96; Ag 1.42 0.00 -2.35; Ag -1.42 0.00 -2.35; Ag 2.82 2.03 -1.00; Ag -2.82 2.03 -1.00; Ag 2.82 -2.04 -1.00; Ag -2.82 -2.03 -1.00"}, "saddle of the hop in another direction": {"energy_over_the_lowest_site_eV": 1.634, "place": "a short bridge, on a row", "nearest_neighbours_A": "2 Ag at 2.65", "height_over_the_clean_slab's_outermost_atom_A": 2.14, "most_displaced_atom_of_the_slab": "Ag, by 0.09 Å", "adatom's_Bader_charge_e": 0.13, "adatom's_Hirshfeld_moment_muB": 3.15, "cell's_moment_muB": 3.35, "change_in_the_work_function_eV": -0.18, "adatom's_rough_share_of_the_motion_along_the_path": 0.96, "atoms_around_the_adatom_A": "Ru 0.00 0.00 0.00; Ag -1.52 0.01 -2.16; Ag 1.52 0.01 -2.16; Ag 0.00 -2.02 -3.44; Ag 0.00 2.03 -3.45; Ag 1.44 -4.06 -2.13; Ag -1.44 -4.06 -2.13; Ag 1.44 4.07 -2.13; Ag -1.44 4.07 -2.13; Ag 4.34 0.01 -2.14; Ag -4.35 0.01 -2.14"}, "saddle of the exchange": {"energy_over_the_lowest_site_eV": 0.334, "nearest_neighbours_A": "1 Ag at 2.63, 1 Ag at 2.68, 1 Ag at 2.72, 1 Ag at 2.81, 1 Ag at 2.84", "height_over_the_clean_slab's_outermost_atom_A": 0.85, "most_displaced_atom_of_the_slab": "Ag, by 1.12 Å, with its neighbours 1 Ru at 2.68, 1 Ag at 2.70, 1 Ag at 2.73, 1 Ag at 2.90, 1 Ag at 2.99, 1 Ag at 3.06 Å", "adatom's_Bader_charge_e": 0.06, "adatom's_Hirshfeld_moment_muB": 2.31, "cell's_moment_muB": 2.27, "change_in_the_work_function_eV": 0.01, "adatom's_rough_share_of_the_motion_along_the_path": 0.46, "atoms_around_the_adatom_A": "Ru 0.00 0.00 0.00; Ag 1.01 0.43 -2.39; Ag -0.54 -2.61 -0.30; Ag -0.50 2.55 -0.81; Ag -1.84 0.36 -2.09; Ag 2.22 -1.58 -0.81; Ag 2.33 2.33 -0.82; Ag -3.24 -1.69 -0.81; Ag -0.47 -1.66 -3.62"}, "end of the exchange": {"nearest_neighbours_A": "1 Ag at 2.75, 1 Ag at 2.77, 1 Ag at 2.78, 1 Ag at 2.79, 1 Ag at 2.80, 1 Ag at 2.84, 1 Ag at 2.85, 1 Ag at 2.88", "height_over_the_clean_slab's_outermost_atom_A": -0.08, "most_displaced_atom_of_the_slab": "Ag, by 2.72 Å, with its neighbours 1 Ag at 2.71, 1 Ru at 2.75, 1 Ag at 2.79, 1 Ag at 2.81, 1 Ag at 2.85 Å", "place": "in the place of the atom that it pushed out", "adatom's_Bader_charge_e": 0.07, "adatom's_Hirshfeld_moment_muB": 2.09, "cell's_moment_muB": 2.22, "change_in_the_work_function_eV": -0.02, "atoms_around_the_adatom_A": "Ru 0.00 0.00 0.00; Ag -1.34 -2.00 1.33; Ag 0.03 0.01 -2.77; Ag -1.43 2.03 -1.24; Ag 1.44 -2.05 -1.23; Ag 1.45 2.04 -1.25; Ag -1.43 -2.03 -1.38; Ag 2.85 0.01 0.08; Ag -2.88 0.00 0.10; Ag -2.88 0.02 -2.75; Ag 2.89 0.00 -2.74; Ag 0.01 4.07 0.08; Ag 0.02 -4.11 0.10"}}, "clean_surface": {"work_function_eV": {"r²SCAN+rVV10": 4.19, "PBEsol": 4.29, "RPBE": 3.98}, "top_layer's_d_band_centre_from_the_Fermi_level_eV": {"r²SCAN+rVV10": {"Ag": -4.32}}}, "free_atom": {"moment_muB": {"r²SCAN+rVV10": 4.0, "PBEsol": 4.0, "RPBE": 4.0}}, "notes_on_the_results": {"doubts": ["The search met a structure in which the atom has gone beneath the surface, or displaced or reacted with its atoms, and which is 0.24 eV lower in r²SCAN+rVV10. So any barriers are those of a metastable adatom. In r²SCAN+rVV10 that structure is the exchange's end."]}, "run_times": ["r²SCAN+rVV10 relaxation of a bulk metal in the DFT code (1 atoms): 8 s on 8 vCPUs (AMD EPYC).", "r²SCAN+rVV10 relaxation of a clean slab (84 atoms): 518 s on 16 vCPUs (AMD EPYC).", "search for sites and paths on the learned potential PET-MAD-S v1.6.0 (85 atoms): 315 s on 8 vCPUs (AMD EPYC).", "r²SCAN+rVV10 single points that steer the search in the DFT code, 5 runs (85 atoms): 317 to 1,056 s each on 16 vCPUs (AMD EPYC, Intel Xeon).", "search for sites and paths on the learned potential PET-OMat-S v1.0.0, corrected to the DFT points so far, 3 runs (85 atoms): 130 to 272 s each on 8 vCPUs (AMD EPYC).", "r²SCAN+rVV10 points that settle a minimum, and its search for lower states, in the DFT code, 2 runs (85 atoms): 876 to 1,565 s each on 16 vCPUs (AMD EPYC, Intel Xeon).", "r²SCAN+rVV10 points that settle a saddle, and its search for lower states, in the DFT code, 3 runs (85 atoms): 860 to 2,726 s each on 16 vCPUs (AMD EPYC, Intel Xeon).", "r²SCAN+rVV10 single point of a clean slab, with the search for lower states, in the DFT code (84 atoms): 584 s on 16 vCPUs (AMD EPYC).", "r²SCAN+rVV10 states of a free atom in the DFT code (1 atoms): 40 s on 8 vCPUs (AMD EPYC).", "r²SCAN+rVV10 single points for the adatom's vibrations in the DFT code, 3 runs (85 atoms): 736 to 2,237 s each on 16 vCPUs (AMD EPYC, Intel Xeon).", "PBEsol relaxation of a bulk metal in the DFT code (1 atoms): 8 s on 8 vCPUs (AMD EPYC).", "PBEsol relaxation of a clean slab, 2 runs (84 atoms): 24 to 316 s each on 16 vCPUs (AMD EPYC).", "PBEsol single point of a clean slab, with the search for lower states, in the DFT code (84 atoms): 492 s on 16 vCPUs (AMD EPYC).", "PBEsol states of a free atom in the DFT code (1 atoms): 14 s on 8 vCPUs (AMD EPYC).", "PBEsol points that settle a minimum, and its search for lower states, in the DFT code (85 atoms): 1,099 s on 16 vCPUs (Intel Xeon).", "PBEsol points that settle a saddle, and its search for lower states, in the DFT code, 3 runs (85 atoms): 523 to 1,494 s each on 16 vCPUs (AMD EPYC, Intel Xeon).", "RPBE relaxation of a bulk metal in the DFT code (1 atoms): 8 s on 8 vCPUs (AMD EPYC).", "RPBE relaxation of a clean slab, 2 runs (84 atoms): 24 to 328 s each on 16 vCPUs (AMD EPYC).", "RPBE single point of a clean slab, with the search for lower states, in the DFT code (84 atoms): 362 s on 16 vCPUs (AMD EPYC).", "RPBE states of a free atom in the DFT code (1 atoms): 16 s on 8 vCPUs (AMD EPYC).", "RPBE points that settle a minimum, and its search for lower states, in the DFT code (85 atoms): 308 s on 16 vCPUs (AMD EPYC).", "RPBE points that settle a saddle, and its search for lower states, in the DFT code, 3 runs (85 atoms): 687 to 2,307 s each on 16 vCPUs (AMD EPYC)."]}